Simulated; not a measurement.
{"formula": "RbAl(SeO4)2", "space_group": "P-3m1", "property": "band gap under pressure", "method": {"name": "r²SCAN, from cells of slightly less and more volume with the shape and atoms relaxed, at 0 K", "program": "dft", "known_error": "In our tests of r²SCAN on nine mostly stiff crystals without moments, the gap's dE/d ln V was on average 1.0 eV from the measured one and its dE/dP 7 meV per GPa, though a soft crystal's error per GPa can be many times that."}, "notes": ["The remaining notes are on the crystal's structure and ground state.", "The gap in r²SCAN is typically 20 to 30% too narrow, by our tests."], "caution": "Some of these results are doubtful; see the notes after them.", "structure": {"cell": {"a": 5.254, "c": 7.998}, "sites": [["Rb", "1a", 0, 0, 0], ["Al", "1b", 0, 0, 0.5], ["Se", "2d", "1/3", "2/3", 0.2901], ["O", "2d", "1/3", "2/3", 0.0888], ["O", "6i", 0.1629, 0.8371, 0.3555]], "relaxed_in": "r²SCAN", "starting_structure": "a calculated one from the Materials Cloud three-dimensional crystals database, as copied in the data set Massive Atomic Diversity"}, "values": {"gap_slope_with_pressure_meV_per_GPa": null, "gap_slope_with_log_volume_eV": null, "least_direct_gap_slope_with_log_volume_eV": -1.23, "hydrostatic_bulk_modulus_GPa": 23.4}, "ground_state": {"method": "r²SCAN", "program": "dft", "energy_above_hull_meV_per_atom": 62, "band_gap_eV": 3.94, "magnetic_order": "none"}, "notes_on_the_results": {"notes": ["With 2% less and more volume (steps of 0.02 in ln V), and the shape and atoms relaxed, the pressure changes by +0.50 and −0.44 GPa, which is a bulk modulus of 23.4 GPa. Each 1% of volume changes a by 0.06% and c by 0.88%.", "The r²SCAN gap changes by +13 meV when squeezed and by −22 meV when stretched. Those make no single slope, as the top of the valence bands moves to another k-point when stretched. The squeezed side alone gives a dE/d ln V of −0.65 eV and the stretched side −1.11, and neither counts as a result.", "The least direct gap changes by +25 meV when squeezed and by −24 meV when stretched, so its dE/d ln V is −1.23 eV and its dE/dP is 52.5 meV per GPa.", "A small strain leads to a lower energy, so the structure may be unstable, and these results are for it with its symmetry kept.", "The remaining notes are on the crystal's structure and ground state.", "The crystal lies 62 meV per atom above another structure of this formula, one from Alexandria in space group P-3."]}, "run_times": {"this_property": ["r²SCAN relaxation in a fixed cell, 5 runs (12 atoms, 240 k-points): from 9 s (3 steps) to 16 s (5 steps) on 16 vCPUs (AMD EPYC), summing to 62 s.", "r²SCAN single point with band energies, 3 runs (12 atoms, 75 k-points, bands at 24 k-points): 10 to 11 s each on 4 vCPUs (AMD EPYC), summing to 32 s.", "Together these used 19 vCPU-minutes."]}}